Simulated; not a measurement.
{"formula": "CaGa3Al", "space_group": "I4mm", "property": "core-level shift in X-ray photoemission", "of": {"line": "Al 2p", "reference": "aluminium, in space group 225"}, "method": {"name": "r²SCAN without spin–orbit coupling, with a core electron lifted to the Fermi level on one atom in a supercell of 40 atoms, and the valence electrons relaxed (ΔSCF). Our own script subtracts the reference crystal's result", "program": "VASP 6.6.1", "known_error": "In our tests on 43 lines of metals it missed the measured shifts by 0.3 eV on average, and Pd's and Pt's in intermetallics were about 0.6 too high."}, "notes": ["A positive shift is a higher binding energy than the reference's. The initial-state part is from the level's depth in the ground state, and the screening part is positive where the hole is screened less well than in the reference. Satellites, vibrations and surfaces are left out.", "The level's depth is from the crystal's own cell, and the screening part from two runs of the supercell with the same settings, with the hole and without. There the hole's atom is a species of its own, and the others may have softer PAW files.", "The reference was calculated at its measured structure."], "values": {"binding_energy_from_the_fermi_level_eV": 72.36, "binding_energy_shift_eV": -0.34, "initial_state_part_eV": -0.31, "screening_part_eV": -0.03, "counted_from": "the Fermi level", "reference_counted_from": "the Fermi level"}, "structure": {"cell": {"a": 4.35, "c": 10.681}, "sites": [["Ca", "2a", 0, 0, 0], ["Ga", "2a", 0, 0, 0.3924], ["Ga", "4b", 0, 0.5, 0.2572], ["Al", "2a", 0, 0, 0.6245]], "relaxed_in": "r²SCAN", "starting_structure": "a calculated one from the Alexandria database"}, "ground_state": {"method": "r²SCAN", "program": "our DFT code", "energy_above_hull_meV_per_atom": 41, "magnetic_order": "none"}, "run_times": {"this_property": ["VASP, r²SCAN ground state with its core levels, 2 runs: 12 s (1 atom, 23×23×23 k-mesh) and 75 s (5 atoms, 864 k-points) on 16 vCPUs (AMD EPYC).", "VASP, r²SCAN ΔSCF core-level binding energy from a ground state and a core-hole run, 2 runs: 77 s (27 atoms, 4×4×4 k-mesh) and 2.5 min (40 atoms, 32 k-points) on 16 vCPUs (AMD EPYC).", "Together these used 84 vCPU-minutes.", "Its runs, timed or not, include those on its reference."]}}